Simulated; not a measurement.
{"formula": "Ca(BF4)3", "space_group": "P6_3/m", "property": "phonon spectrum", "method": {"name": "harmonic phonons by finite displacements in r²SCAN", "program": "The DFT code for the forces and phonopy 4.13 for the interpolation, with our own scripts for the force constants and sums", "known_error": "In our tests on crystals that r²SCAN makes magnetic metals, the highest optical frequency at Γ, without any longitudinal shift, was typically 4% from the measured one and at worst 19% (12 crystals), but it gave a stable ferromagnet (hcp Co) a large imaginary mode in two programs."}, "notes": ["The force constants are from frozen waves at 4 distinct wavevectors, on a superlattice that is at least 11 Å across. The softest waves were calculated again with more k-points.", "The electrons are smeared by 0.15 eV, which weakens any anomaly that comes from the Fermi surface.", "The sums over the modes are given whether or not the crystal survives to each temperature, and leave out anharmonicity, thermal expansion, the electrons' part and the spins' part.", "The k-points can move a metal's low modes far: in our tests a denser mesh raised one by half in one metal, and made a large imaginary one real in another.", "The spectrum is that of this magnetic state, and weak moments that the real metal lacks could hide an instability.", "An instability that the Fermi surface causes between the calculated wavevectors could be missed, as could a weak one to a uniform strain.", "The Debye temperature is that of a Debye spectrum with the same mean frequency, and can lie far from the usual one, which rests on the sound waves.", "The dispersion's lines are in the reciprocal axes of the conventional cell, and run from Γ up to the wave that doubles the primitive cell. A point with * is interpolated, which is least sure for the lowest branches, and can make a real mode imaginary. Only the lowest and the highest modes are listed, and … stands for the rest.", "The remaining notes are on the crystal's structure and ground state.", "r²SCAN can give a metal moments that are too large, or that the real one lacks, and can choose the wrong order."], "caution": "Some of these results are doubtful; see the notes after them.", "structure": {"cell": {"a": 8.893, "c": 5.846}, "sites": [["Ca", "2c", "1/3", "2/3", 0.25], ["B", "6h", 0.392, 0.0967, 0.25], ["F", "6h", 0.0285, 0.4712, 0.25], ["F", "6h", 0.2138, 0.0228, 0.25], ["F", "12i", 0.2024, 0.7433, 0.5545]], "relaxed_in": "r²SCAN", "starting_structure": "a calculated one from the Alexandria database"}, "values": {"has_imaginary_modes": null, "highest_frequency_cm-1": 1025, "optical_frequencies_at_gamma_cm-1": [46, 48, 48, 50, 56, 56, 62, 62, 80, 80, 81, 83, 88, 88, 91, 100, 100, 102, 102, 115, 115, 120, 120, 125, 126, 129, 136, 136, 147, 150, 155, 155, 166, 189, 196, 198, 198, 205, 205, 279, 279, 288, 288, 296, 313, 323, 323, 328, 328, 332, 334, 457, 459, 459, 468, 474, 474, 485, 485, 486, 486, 489, 492, 492, 492, 499, 503, 503, 508, 762, 762, 764, 765, 765, 784, 851, 868, 885, 885, 894, 894, 914, 914, 916, 916, 924, 926, 992, 992, 1004, 1007, 1024, 1024], "frequencies_at_zone_boundary_cm-1": {"M": [22, 35, 36, 38, 45, 47, 51, 64, 64, 67, 70, 71, 76, 76, 79, 86, 88, 90, 94, 95, 104, 104, 106, 115, 117, 121, 130, 131, 135, 137, 137, 137, 150, 152, 155, 162, 191, 193, 199, 201, 205, 208, 280, 281, 284, 290, 303, 307, 323, 325, 326, 328, 333, 333, 456, 458, 464, 464, 472, 477, 484, 484, 486, 487, 489, 492, 494, 494, 496, 504, 505, 506, 760, 760, 762, 766, 773, 778, 856, 861, 884, 885, 894, 899, 914, 915, 915, 916, 925, 926, 989, 990, 997, 1017, 1024, 1025], "L": [40, 40, 45, 45, 59, 59, 60, 60, 62, 62, 78, 78, 82, 82, 88, 88, 92, 92, 98, 98, 109, 109, 113, 113, 115, 115, 123, 123, 125, 125, 134, 134, 141, 141, 167, 167, 196, 196, 204, 204, 204, 204, 284, 284, 286, 286, 307, 307, 325, 325, 326, 326, 333, 333, 464, 464, 465, 465, 467, 467, 487, 487, 488, 488, 495, 495, 496, 496, 497, 497, 498, 498, 763, 763, 764, 764, 768, 768, 862, 862, 891, 891, 892, 892, 915, 915, 916, 916, 925, 925, 996, 996, 1007, 1007, 1017, 1017], "A": [47, 47, 47, 47, 56, 56, 59, 59, 59, 59, 84, 84, 84, 84, 89, 89, 100, 100, 100, 100, 102, 102, 110, 110, 113, 113, 113, 113, 131, 131, 144, 144, 144, 144, 156, 156, 196, 196, 204, 204, 204, 204, 284, 284, 284, 284, 309, 309, 326, 326, 326, 326, 332, 332, 465, 465, 465, 465, 466, 466, 487, 487, 487, 487, 496, 496, 497, 497, 497, 497, 498, 498, 763, 763, 763, 763, 769, 769, 864, 864, 890, 890, 890, 890, 916, 916, 916, 916, 924, 924, 1005, 1005, 1007, 1007, 1007, 1007]}, "dispersion_cm-1": {"(ζ, 0, 0)": {"ζ = 0": [0, 0, 0, 46, 48, 48, 50, 57, 57, 62, 62, 80, 80, 81, 83, 88, 88, 91, 100, 100, 102, 102, 115, 115, 120, 120, "…", 926, 992, 992, 1004, 1007, 1024, 1024], "ζ = 1/4*": [16, 26, 29, 38, 43, 47, 52, 60, 64, 64, 64, 76, 77, 77, 85, 86, "…", 991, 1000, 1012, 1024, 1025], "ζ = 1/2": [22, 35, 36, 38, 45, 47, 51, 64, 64, 67, 70, 71, 76, 76, 79, "…", 990, 997, 1017, 1024, 1025]}, "(ζ, ζ, 0)": {"ζ = 0": [0, 0, 0, 46, 48, 48, 50, 57, 57, 62, 62, 80, 80, 81, 83, 88, 88, 91, 100, 100, 102, 102, 115, 115, 120, 120, "…", 926, 992, 992, 1004, 1007, 1024, 1024], "ζ = 1/3*": [23, 33, 42, 42, 44, 44, 55, 55, 70, 70, 70, 71, 76, 76, 77, 86, 86, 86, 90, 102, 103, 103, 105, "…", 926, 926, 989, 992, 992, 1022, 1022, 1024], "ζ = 1/2": [22, 35, 36, 38, 45, 47, 51, 64, 64, 67, 70, 71, 76, 76, 79, "…", 990, 997, 1017, 1024, 1025]}, "(0, 0, ζ)": {"ζ = 0": [0, 0, 0, 46, 48, 48, 50, 57, 57, 62, 62, 80, 80, 81, 83, 88, 88, 91, 100, 100, 102, 102, 115, 115, 120, 120, "…", 926, 992, 992, 1004, 1007, 1024, 1024], "ζ = 1/4*": [34, 34, 44, 45, 45, 55, 55, 63, 63, 63, 65, 75, 80, 80, 87, 87, 93, 95, 99, 99, 106, 106, 110, 110, "…", 926, 996, 996, 1004, 1007, 1019, 1019], "ζ = 1/2": [47, 47, 47, 47, 56, 56, 59, 59, 59, 59, 84, 84, 84, 84, 89, 89, 100, 100, 100, 100, 102, 102, 110, 110, 113, 113, 113, 113, 131, 131, 144, 144, 144, 144, 156, 156, 196, 196, 204, 204, 204, 204, 284, 284, 284, 284, "…", 890, 890, 890, 890, 916, 916, 916, 916, 925, 925, 1005, 1005, 1007, 1007, 1007, 1007]}}, "density_of_states": {"bin_width_cm-1": 100, "percent_of_modes": [20, 20, 8, 8, 17, 2, 0, 6, 6, 9, 4]}, "mean_frequency_cm-1": 401, "mean_frequency_by_element_cm-1": {"Ca": 174, "B": 761, "F": 330}, "debye_temperature_of_the_mean_frequency_K": 769, "widest_gap_cm-1": 252, "branch_groups": [{"branches": 36, "range_cm-1": [0, 169], "kinetic_energy_percent": {"F": 89}}, {"branches": 6, "range_cm-1": [189, 208], "kinetic_energy_percent": {"Ca": 71, "F": 28}}, {"branches": 6, "range_cm-1": [279, 313], "kinetic_energy_percent": {"F": 96}}, {"branches": 6, "range_cm-1": [323, 334], "kinetic_energy_percent": {"F": 99}}, {"branches": 6, "range_cm-1": [456, 478], "kinetic_energy_percent": {"F": 85, "B": 15}}, {"branches": 12, "range_cm-1": [484, 508], "kinetic_energy_percent": {"F": 86, "B": 13}}, {"branches": 6, "range_cm-1": [760, 784], "kinetic_energy_percent": {"F": 97}}, {"branches": 2, "range_cm-1": [851, 868], "kinetic_energy_percent": {"B": 65, "F": 35}}, {"branches": 4, "range_cm-1": [881, 900], "kinetic_energy_percent": {"B": 70, "F": 30}}, {"branches": 4, "range_cm-1": [914, 916], "kinetic_energy_percent": {"B": 69, "F": 31}}, {"branches": 2, "range_cm-1": [923, 926], "kinetic_energy_percent": {"B": 73, "F": 27}}, {"branches": 6, "range_cm-1": [989, 1025], "kinetic_energy_percent": {"B": 75, "F": 25}}], "zero_point_energy_meV_per_atom": 74.6, "vibrational_free_energy_meV_per_atom": {"50 K": 74, "100 K": 71, "200 K": 57, "298 K": 37, "600 K": -61, "1000 K": -243}, "vibrational_entropy_J_per_K_mol_atoms": {"50 K": 3.4, "100 K": 8.6, "200 K": 17.0, "298 K": 23.5, "600 K": 37.7, "1000 K": 49.5}, "isochoric_heat_capacity_J_per_K_mol_atoms": {"50 K": 5.5, "100 K": 9.7, "200 K": 14.7, "298 K": 17.9, "600 K": 22.3, "1000 K": 23.9}, "isochoric_specific_heat_at_298_K_J_per_g_K": 0.951, "mean_on_site_force_constant_N_per_m": {"Ca": 81, "B": 427, "F": 203}, "rms_displacement_along_one_axis_at_298_K_Å": null, "rms_displacement_along_one_axis_at_0_K_Å": null, "rms_displacement_by_axis_at_298_K_Å": null}, "ground_state": {"method": "r²SCAN", "program": "dft", "energy_above_hull_meV_per_atom": 59, "magnetic_order": "ferromagnetic", "kind_of_order_is_decided_in_this_method": false}, "notes_on_the_results": {"notes": ["The zone's boundary is listed only where a wave doubles the cell. The softest mode there has 78% of its kinetic energy on F and 13% on Ca, and moves the atoms mostly perpendicular to c.", "A mode at Γ or on the zone's boundary is too soft, beside the calculation's noise, to be sure of its frequency or that it's real, so the displacements are unsettled and may be far off, and the sums at 50 to 200 K are less sure than the rest.", "It's calculated as a metal, without LO–TO splitting, so if the real crystal has a gap, the top of each band of modes may be too low.", "The forces are those of its calculated ferromagnetic order at 0 K.", "The remaining notes are on the crystal's structure and ground state.", "The crystal's relaxation moved far from the starting structure.", "The magnetic order is undecided, since a rougher run with opposed spins, which are slight within the atomic spheres, ended near or below parallel spins and wasn't followed up.", "The ground state's Fermi level lies less than 0.1 eV below a gap of about 9.7 eV, with 2 holes between them for every 32 atoms. The crystal's carriers and moments are those of holes in its anions' p bands. A functional without exact exchange spreads such holes too far, and so can a hybrid on the same symmetric structure. A real crystal would probably trap them, on single anions or in bonds between two, and not be a magnetic metal."]}, "run_times": {"this_property": ["r²SCAN single point, 110 runs (spin-polarised): from 26 s (32 atoms, 288 k-points) to 42 min (64 atoms, 288 k-points) on 16 vCPUs, summing to 11 h.", "r²SCAN single point, 34 runs (64 atoms, 288 k-points, spin-polarised): 3.0 to 12 min each on 32 vCPUs, summing to 3.5 h.", "phonopy, phonon spectrum and thermal properties from given force constants (32 atoms): 3 s on 4 vCPUs (AMD EPYC).", "phonopy, phonon density of states from given force constants (32 atoms): 3 s on 4 vCPUs (AMD EPYC).", "phonopy, phonon dispersion from given force constants (32 atoms): 2 s on 4 vCPUs (AMD EPYC).", "Together these used 290 vCPU-hours."]}}